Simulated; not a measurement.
{"formula": "BaIr4Se8", "space_group": "C2/m", "property": "orbital make-up of the electronic states", "method": {"name": "r²SCAN, with Löwdin's projections of the states", "program": "our DFT code", "known_error": "In our tests on 61 crystals, our DFT code and VASP agreed within 0.05 eV on a centre and 1 point on a share nine times in ten, but another choice of orbitals often changes a share by 10 to 60% of itself, and typically moves a centre by 0.1 eV, or by 0.3 for an early metal's d and 0.7 for a metal's p."}, "notes": ["Our DFT code projects the states on free atoms' orbitals, made orthogonal by Löwdin's method, and our own script averages over energy, so counts and shares are approximate.", "A shell's centre is the mean energy of the middle 80% of its filled states, over all its element's atoms, and its marks are the means around their 10% and 90% points. Its count includes its share of the bonds, so a formally empty shell has one too.", "Energies are from the valence-band top, and states are counted down to −12 eV, or −17 for Ba 5p and Se 4p. A shell may have gaps between its marks, so its centre is a mean and needn't be a level. Weight in a distant band can pull a mark far out, and the centre too.", "The shares of the highest filled and the lowest empty state are means over any states that are degenerate with them. Those within 0.3 eV can differ, since a flatter band nearby can outweigh that state.", "The rest of the states lies in shells that aren't named, such as most elements' outer s, or in no orbital, as between the atoms. Most metals' empty p shells aren't projected on, so their neighbours' counts and shares take in part of that weight.", "The empty d shell of Ba is projected on for the shares, and not for the counts.", "The d shell of Ba is wide enough to take in part of the neighbours' states, so its weight in the filled states can be too high.", "These states are calculated without spin–orbit coupling, which would split Ba 5p, Ir 5d and Se 4p."], "structure": {"cell": {"a": 16.099, "b": 3.817, "c": 11.593, "beta": 128.46}, "sites": [["Ba", "2a", 0, 0, 0], ["Ir", "4i", 0.1333, 0, 0.4651], ["Ir", "4i", 0.3343, 0, 0.1792], ["Se", "4i", 0.0477, 0, 0.7639], ["Se", "4i", 0.2966, 0, 0.932], ["Se", "4i", 0.3341, 0, 0.6503], ["Se", "4i", 0.3936, 0, 0.4283]], "relaxed_in": "r²SCAN", "starting_structure": "a calculated one from the Alexandria database"}, "values": {"filled_shells": {"Ba 5p": {"electrons_per_atom": 6.0, "centre_eV": -13.76, "lower_mark_eV": -14.5, "upper_mark_eV": -13.0}, "Ir 5d": {"electrons_per_atom": 7.7, "centre_eV": -2.68, "lower_mark_eV": -5.4, "upper_mark_eV": -0.7}, "Se 4p": {"electrons_per_atom": 4.4, "centre_eV": -3.66, "lower_mark_eV": -6.2, "upper_mark_eV": -0.8}}, "shares_within_0.3_eV_of_the_valence_band_top_percent": {"Se 4p": 54, "Ir 5d": 40, "Ba 5d": 2, "the rest": 4}, "shares_within_0.3_eV_of_the_conduction_band_bottom_percent": {"Se 4p": 49, "Ir 5d": 34, "Ba 5d": 6, "the rest": 11}, "shares_of_the_highest_filled_state_percent": {"Se 4p": 63, "Ir 5d": 31, "Ba 5d": 2, "the rest": 3}, "shares_of_the_lowest_empty_state_percent": {"Ir 5d": 45, "Se 4p": 37, "Ba 5d": 5, "the rest": 13}}, "ground_state": {"method": "r²SCAN", "program": "our DFT code", "energy_above_hull_meV_per_atom": 0, "magnetic_order": "none"}, "notes_on_the_results": {"notes": ["The highest energy at which Ba 5p holds most of the states is −13.47 eV, with no empty range between that and the next filled states.", "The remaining notes are on the crystal's structure and ground state.", "At its size, the gap in r²SCAN is typically 20 to 40% too narrow, by our tests, and can be under half the real one."]}, "run_times": {"this_property": ["Our DFT code, r²SCAN single point with density of states, 2 runs (13 atoms, 7×7×7 k-mesh, 15×15×15 k-mesh for the density of states): 2.6 to 2.8 min each on 16 vCPUs (AMD EPYC).", "Of these, the runs added for the analysis of the shells (methods run: r²SCAN) used 44 vCPU-minutes.", "Of these, the runs added for the analysis of the band edges (methods run: r²SCAN) used 41 vCPU-minutes.", "A calculation may also rest on runs that weren't added for it."]}}